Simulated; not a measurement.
{"formula": "FeGa2(PO4)3", "space_group": "C2", "property": "band gap and magnetic moments under pressure", "method": {"name": "r²SCAN+U (U = 2.5 eV on Fe), from cells of slightly less and more volume with the shape and atoms relaxed, at 0 K", "program": "dft", "known_error": "In our tests of r²SCAN on nine mostly stiff crystals without moments, the gap's dE/d ln V was on average 1.0 eV from the measured one and its dE/dP 7 meV per GPa, though a soft crystal's error per GPa can be many times that, and those tests say nothing of a magnet's slopes."}, "notes": ["The remaining notes are on the crystal's structure and ground state.", "In our tests on oxides, the gap in r²SCAN with a U missed measured ones by 0.5 eV on average, and was about as often too wide as too narrow.", "r²SCAN+U can choose the wrong magnetic order, or give one to a crystal that really has none."], "caution": "Some of these results are doubtful; see the notes after them.", "structure": {"cell": {"a": 8.647, "b": 4.902, "c": 11.158, "beta": 90.45}, "sites": [["Fe", "2a", 0, -0.0052, 0], ["Ga", "4c", 0.2304, 0.3174, 0.6643], ["P", "2b", 0, 0.0014, 0.5], ["P", "4c", 0.2273, 0.3177, 0.1705], ["O", "4c", 0.0491, 0.1829, 0.6058], ["O", "4c", 0.0701, 0.2051, 0.13], ["O", "4c", 0.1328, 0.816, 0.4596], ["O", "4c", 0.1599, 0.7906, 0.9345], ["O", "4c", 0.2081, 0.6635, 0.7203], ["O", "4c", 0.2055, 0.6178, 0.2061]], "relaxed_in": "r²SCAN+U (U = 2.5 eV on Fe)", "starting_structure": "a calculated one from the Materials Project"}, "values": {"gap_slope_with_pressure_meV_per_GPa": 17.6, "gap_slope_with_log_volume_eV": -0.62, "least_direct_gap_slope_with_log_volume_eV": -0.63, "log_moment_slope_with_log_volume": 0.01, "hydrostatic_bulk_modulus_GPa": 35.0}, "ground_state": {"method": "r²SCAN+U", "program": "dft", "energy_above_hull_meV_per_atom": 6, "band_gap_eV": 3.31, "magnetic_order": "antiferromagnetic"}, "notes_on_the_results": {"notes": ["With 2% less and more volume (steps of 0.02 in ln V), and the shape and atoms relaxed, in the same magnetic order, the pressure changes by +0.73 and −0.67 GPa, which is a bulk modulus of 35.0 GPa. Each 1% of volume changes a by 0.42%, b by 0.39% and c by 0.19%, and the angles too.", "The r²SCAN+U gap changes by +11 meV when squeezed and by −14 meV when stretched, so dE/d ln V is −0.62 eV and dE/dP is 17.6 meV per GPa.", "The gap stays direct, so the least direct gap has nearly the same slope.", "The integral of the spin density's size, which is 0.28 μB per atom, changes by −0.02% when squeezed and by +0.02% when stretched, so d ln m/d ln V is 0.01.", "A slope of under 1 eV in the volume is within the method's error, so even its sign is unsure."]}, "run_times": {"this_property": ["r²SCAN+U relaxation in a fixed cell, 7 runs (36 atoms, 96 k-points, spin-polarised): from 71 s (3 steps) to 1.7 min (6 steps) on 16 vCPUs (AMD EPYC), summing to 10 min.", "r²SCAN+U single point with band energies, 3 runs (36 atoms, 96 k-points, spin-polarised): from 45 s (bands at 24 k-points) to 62 s (bands at 32 k-points) on 16 vCPUs (AMD EPYC), summing to 2.6 min.", "Together these used 3.4 vCPU-hours."]}}